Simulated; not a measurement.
{"formula": "CdS", "space_group": "P6_3mc", "property": "shifts of the vibrations at Γ with pressure", "method": {"name": "harmonic modes at Γ, from force constants by displacements in r²SCAN+rVV10, in cells with 2% less and more volume, with the shape and atoms relaxed", "program": "The DFT code, with our own scripts for the modes and their slopes", "known_error": "In our tests on 14 insulators without moments, half of 62 measured slopes, all under 10 cm⁻¹ per GPa, were met within 0.4, and nine in ten within 1.1."}, "notes": ["A Grüneisen parameter is −d ln ν/d ln V, and a slope is that times the frequency over the bulk modulus, both at zero pressure and 0 K.", "Under 50 cm⁻¹ neither a Grüneisen parameter nor a slope counts as a value, since a small error in the forces can change them much.", "In our tests, two codes' Grüneisen parameters differed by up to 0.15 for lines above 170 cm⁻¹, and mostly by up to 0.4 for those from 90 to 150, and none under 90 was compared. For a line near 90 cm⁻¹ that pressure softens fast, they were −5.9 and −4.4.", "Polar modes are taken at their transverse frequencies.", "The remaining notes are on the crystal's structure and ground state.", "The gap in r²SCAN+rVV10 is typically 20 to 30% too narrow, by our tests."], "values": {"highest_mode_slope_cm-1_per_GPa": 6.7, "highest_mode_gruneisen_parameter": 1.4, "least_gruneisen_parameter_of_modes_from_50_cm-1": 0.8, "modes": [{"frequency_cm-1": 40, "symmetry": "E2", "allowed_in": "Raman", "gruneisen_parameter": null, "slope_cm-1_per_GPa": null, "kinetic_energy_and_motion": "Cd 83%, S 17%"}, {"frequency_cm-1": 134, "symmetry": "B1", "allowed_in": "neither Raman nor infrared", "gruneisen_parameter": 0.8, "slope_cm-1_per_GPa": 1.7, "kinetic_energy_and_motion": "Cd 97%"}, {"frequency_cm-1": 230, "symmetry": "A1", "allowed_in": "Raman and infrared", "gruneisen_parameter": 1.87, "slope_cm-1_per_GPa": 6.8, "kinetic_energy_and_motion": "S 78%, Cd 22%; stretches Cd–S"}, {"frequency_cm-1": 237, "symmetry": "E1", "allowed_in": "Raman and infrared", "gruneisen_parameter": 1.79, "slope_cm-1_per_GPa": 6.8, "kinetic_energy_and_motion": "S 78%, Cd 22%; stretches Cd–S"}, {"frequency_cm-1": 251, "symmetry": "E2", "allowed_in": "Raman", "gruneisen_parameter": 1.82, "slope_cm-1_per_GPa": 7.3, "kinetic_energy_and_motion": "S 83%, Cd 17%; stretches Cd–S"}, {"frequency_cm-1": 301, "symmetry": "B1", "allowed_in": "neither Raman nor infrared", "gruneisen_parameter": 1.4, "slope_cm-1_per_GPa": 6.7, "kinetic_energy_and_motion": "S 97%; stretches Cd–S"}], "bulk_modulus_GPa": 63, "percent_change_of_axes_for_1_percent_of_volume": {"a": 0.34, "c": 0.33}}, "measured": ["Measured: bulk modulus 60.7 GPa (greenockite, single crystal, 298 K, adiabatic, constant electric field).", "Measured: bulk modulus 64.3 GPa.", "Measured: bulk modulus 62 GPa (wurtzite, 298 K)."], "structure": {"cell": {"a": 4.146, "c": 6.731}, "sites": [["Cd", "2b", "1/3", "2/3", 0], ["S", "2b", "1/3", "2/3", 0.3773]], "relaxed_in": "r²SCAN+rVV10", "starting_structure": "a measured one from the Crystallography Open Database"}, "ground_state": {"method": "r²SCAN+rVV10", "program": "dft", "energy_above_hull_meV_per_atom": 0, "magnetic_order": "none"}, "notes_on_the_results": {"notes": ["A separate calculation of its harmonic spectrum, by frozen waves, found no imaginary mode at its own wavevectors."]}, "run_times": {"this_property": ["r²SCAN+rVV10 relaxation in a fixed cell, 5 runs (4 atoms, 486 k-points): from 14 s (1 step) to 42 s (3 steps) on 4 vCPUs, summing to 2.0 min.", "r²SCAN+rVV10 finite-difference Γ-point phonons with their ground state, 3 runs (4 atoms, 196 k-points): 66 to 84 s each on 4 vCPUs (AMD EPYC), summing to 3.6 min.", "Together these used 23 vCPU-minutes."]}}